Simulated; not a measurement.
{"material": "rutile TiO₂ with 4 Zn for Ti and 8 Sb for Ti in 12 formula units, in the lowest arrangement found, stress-free", "wanted": "its energy against competing phases", "series": ["rutile TiO₂ with n times 1 Zn for Ti and 2 Sb for Ti, in the lowest arrangement found, stress-free: the share changes", "rutile TiO₂ with 4 M for Ti and 8 Sb for Ti in 12 formula units, in the lowest arrangement found, stress-free: M changes", "rutile TiO₂ with 4 Zn for Ti and 8 M for Ti in 12 formula units, in the lowest arrangement found, stress-free: M changes", "rutile TiO₂ with 4 Zn for Ti in 12 formula units, made neutral, in the lowest arrangement found, stress-free: what makes it neutral changes"], "method": "Plane-wave PAW DFT in VASP 6.6.1 (a patched build, r10), at 0 K and without spin, in a neutral periodic cell, Zn₄Sb₈O₂₄. It has a cutoff of 600 eV, mostly the GW potentials, a correction for Pulay stress, and 8 k-points, moved a quarter of a step off Γ. The learned potential PET-MAD relaxed all 28 distinct arrangements of the added and missing atoms. It then searched for distortions from 202 shaken starts, and PBEsol relaxed its lowest minimum. The arrangements had two searches, of which the second and longer favoured symmetric ones, and replaced the first only if PBEsol put it 3 meV per formula unit lower. As the cell repeats, its added Sb and Zn atoms form an endless network of sites under 4.7 Å apart. Each functional relaxed the atoms and the lattice itself, and went on downhill wherever a vibration at Γ was unstable, alone or with a strain, whose stiffness was taken from the learned potential. So only distortions with this cell's period were tried. Each other phase has its own search and relaxations, in a cell and on a k-mesh of its own. The α-PbO₂-type cell had no test of its vibrations in DFT. HSE06's energies are for the r²SCAN+rVV10 structures, as PBEsol's on a fine k-mesh plus the hybrid's change from it on a coarse one.", "definitions": "A formula unit is that of the undoped host, TiO₂, with its share of any added or missing atoms. Energies have no zero-point or thermal part, and no surfaces. A cell's framework is the bonds of the cations on Ti's sites, up to 1.3 times each one's mean length. The cell counts as its phase while it keeps most of the ideal framework's bonds, gains few others, and keeps roughly its shape, so it may be tilted, distorted, or rebuilt around a dopant. Coordinations are Hoppe's effective ones.", "known_errors": ["Against measurements, where the first method is judged by marks that were set beforehand.", "The enthalpy from undoped rutile to anatase, brookite and α-PbO₂-type TiO₂, in r²SCAN+rVV10, PBEsol, the LDA and HSE06: 3 changes are off by 169%, 287%, 240% and 305% of their mean size (mark 50%); the sign is right in 0, 0, 0 and 0 of 3 (mark 100%). That misses.", "Every method here puts undoped anatase, brookite and α-PbO₂-type TiO₂ below rutile, though all three are measured to lie above it.", "In four cases, finer k-meshes moved these energies by up to 1.5 meV per formula unit (6% of that difference), and HSE06's by up to 4 meV (1% of that one).", "A doped cell is one arrangement, and not an average over them. So the arrangement, and the cell's shape, can decide the sign of a change, and of a trend with the share.", "The learned potential slightly favours polar forms. Of the first 135 cells that were searched again from another seed, two ended lower, by 1 and 4 meV per formula unit. "], "the anatase phase's energy over the rutile one's, in meV per formula unit": {"r²SCAN+rVV10": 392.7, "PBEsol": 301.8, "LDA": 358.1, "HSE06": 296.8, "methods_agree_on_the_sign": "yes"}, "the α-PbO₂-type phase's energy over the rutile one's, in meV per formula unit": {"r²SCAN+rVV10": 161.9, "PBEsol": 148.7, "LDA": 155.6, "HSE06": 172.7, "methods_agree_on_the_sign": "yes"}, "changes": {"from": "rutile TiO₂, stress-free", "the anatase phase's energy over the rutile one's, in meV per formula unit": {"r²SCAN+rVV10": 397.0, "PBEsol": 364.6, "LDA": 392.7, "HSE06": 388.1, "methods_agree_on_the_sign": "yes"}, "the α-PbO₂-type phase's energy over the rutile one's, in meV per formula unit": {"r²SCAN+rVV10": 188.5, "PBEsol": 171.1, "LDA": 184.1, "HSE06": 178.9, "methods_agree_on_the_sign": "yes"}}, "each_phase_in_r²SCAN+rVV10": {"rutile": {"space_group": "P4_2/mnm", "a_b_c_A": [4.672, 4.672, 3.1], "volume_per_formula_unit_A3": 33.83, "mean_bond_A_and_coordination": {"Sb": [1.99, 6.0], "Zn": [2.068, 6.0]}, "framework's_bonds": {"ideal": 72, "lost": 0, "new": 0}, "largest_shift_from_an_ideal_site_A": 0.06, "HSE06_gap_eV": 2.8}, "anatase": {"space_group": "Cm", "a_b_c_A": [3.942, 3.921, 9.805], "volume_per_formula_unit_A3": 37.9, "mean_bond_A_and_coordination": {"Sb": [1.986, 5.9], "Zn": [2.068, 5.8]}, "framework's_bonds": {"ideal": 72, "lost": 0, "new": 0}, "largest_shift_from_an_ideal_site_A": 0.17, "HSE06_gap_eV": 2.36}, "α-PbO₂-type": {"space_group": "P-1", "a_b_c_A": [4.648, 5.663, 5.115], "volume_per_formula_unit_A3": 33.64, "mean_bond_A_and_coordination": {"Sb": [1.989, 5.8], "Zn": [2.08, 5.8]}, "framework's_bonds": {"ideal": 72, "lost": 0, "new": 0}, "largest_shift_from_an_ideal_site_A": 0.21, "HSE06_gap_eV": 2.38}}, "run_times": ["a search with the learned potential PET-MAD, 3 runs (36 atoms): 142 to 242 s each on 16 vCPUs (AMD EPYC).", "a search with the learned potential PET-MAD, 3 runs (36 atoms): 165 to 267 s each on 32 vCPUs (AMD EPYC, Intel Xeon).", "PBEsol relaxation in VASP, 9 runs (36 atoms): 286 to 645 s each on 32 vCPUs (AMD EPYC).", "PBEsol forces on displaced atoms in VASP, 13 runs (36 atoms): 1,122 to 7,765 s each on 32 vCPUs (AMD EPYC, Intel Xeon).", "r²SCAN+rVV10 relaxation in VASP, 5 runs (36 atoms): 817 to 2,151 s each on 32 vCPUs (AMD EPYC).", "PBEsol permittivity and Born charges by perturbation theory in VASP, 3 runs (36 atoms): 1,228 to 6,493 s each on 32 vCPUs (AMD EPYC, Intel Xeon).", "r²SCAN+rVV10 forces on displaced atoms in VASP, 12 runs (36 atoms): 1,058 to 2,376 s each on 32 vCPUs (AMD EPYC, Intel Xeon).", "r²SCAN+rVV10 forces on a crystal that slides across the grid in VASP, 5 runs (36 atoms): 754 to 2,563 s each on 16 vCPUs (AMD EPYC, Intel Xeon).", "r²SCAN+rVV10 relaxation under constant forces in VASP (36 atoms): 900 s on 32 vCPUs (AMD EPYC).", "r²SCAN+rVV10 levels on a fine mesh in VASP (36 atoms): 548 s on 32 vCPUs (Intel Xeon).", "PBEsol relaxation under constant forces in VASP (36 atoms): 235 s on 32 vCPUs (AMD EPYC).", "PBEsol levels on a fine mesh in VASP, 4 runs (36 atoms): 388 to 501 s each on 32 vCPUs (AMD EPYC).", "LDA relaxation in VASP, 3 runs (36 atoms): 297 to 794 s each on 32 vCPUs (AMD EPYC, Intel Xeon).", "LDA forces on displaced atoms in VASP, 5 runs (36 atoms): 476 to 1,420 s each on 32 vCPUs (AMD EPYC, Intel Xeon).", "LDA permittivity and Born charges by perturbation theory in VASP (36 atoms): 1,547 s on 32 vCPUs (AMD EPYC).", "LDA relaxation under constant forces in VASP (36 atoms): 219 s on 32 vCPUs (Intel Xeon).", "LDA levels on a fine mesh in VASP (36 atoms): 290 s on 32 vCPUs (AMD EPYC).", "HSE06 single point in VASP, 3 runs (36 atoms): 1,210 to 1,983 s each on 32 vCPUs (AMD EPYC, Intel Xeon).", "dielectric-dependent hybrid single point in VASP (36 atoms): 1,989 s on 32 vCPUs (AMD EPYC)."]}